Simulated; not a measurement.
{"formula": "C14H20N2O10", "space_group": "P-1", "property": "electric field gradients and quadrupole couplings", "method": {"name": "r²SCAN+rVV10", "program": "dft", "known_error": "In our tests on 74 crystals, 83 quadrupole couplings of various elements lay typically 10% from the measured ones, and within 25% four times in five, though small ones can be far off."}, "notes": ["The gradients are for atoms at rest. Vzz is the tensor's principal value of largest size. A coupling is the size of eQVzz/h, for the isotope's tabulated quadrupole moment Q (Stone, IAEA, INDC(NDS)-0833, 2021). A site's number counts its element's sites in the structure's order.", "Our tests had no ²H, and no ¹⁴N in a molecule. Where water or a CH₃, NH₃ or NH₄ group turns, a measured coupling is an average, and can be far smaller.", "The remaining notes are on the crystal's structure and ground state.", "In a crystal of molecules, the gap in r²SCAN+rVV10 was typically 35 to 45% narrower than by G₀W₀ in our tests."], "structure": {"cell": {"a": 4.985, "b": 8.177, "c": 9.688, "alpha": 78.17, "beta": 88.42, "gamma": 84.03}, "sites": [["C", "2i", 0.0488, 0.3307, 0.498], ["C", "2i", 0.159, 0.613, 0.4199], ["C", "2i", 0.2138, 0.4425, 0.4156], ["C", "2i", 0.244, 0.155, 0.2541], ["C", "2i", 0.4035, 0.6213, 0.1209], ["C", "2i", 0.4696, 0.2132, 0.3284], ["C", "2i", 0.431, 0.4903, 0.7592], ["H", "2i", 0.0787, 0.197, 0.5002], ["H", "2i", 0.0619, 0.9716, 0.228], ["H", "2i", 0.1793, 0.439, 0.12], ["H", "2i", 0.2257, 0.9365, 0.9367], ["H", "2i", 0.2885, 0.1217, 0.8796], ["H", "2i", 0.2817, 0.7051, 0.3609], ["H", "2i", 0.2662, 0.5564, 0.809], ["H", "2i", 0.3399, 0.4088, 0.7012], ["H", "2i", 0.3455, 0.8095, 0.731], ["H", "2i", 0.4973, 0.1348, 0.4343], ["O", "2i", 0.0995, 0.2536, 0.1676], ["O", "2i", 0.182, 0.0343, 0.8619], ["O", "2i", 0.2143, -0.005, 0.2884], ["O", "2i", 0.2037, 0.5588, 0.0718], ["O", "2i", 0.4586, 0.7634, 0.0682], ["N", "2i", 0.4217, 0.3881, 0.3319]], "relaxed_in": "r²SCAN+rVV10", "starting_structure": "a measured one from the Crystallography Open Database"}, "values": {"sites": {"C1": {"Vzz_1e21_V_per_m2": 1.84, "asymmetry": 0.31}, "C2": {"Vzz_1e21_V_per_m2": 2.02, "asymmetry": 0.21}, "C3": {"Vzz_1e21_V_per_m2": -2.5, "asymmetry": 0.17}, "C4": {"Vzz_1e21_V_per_m2": 4.13, "asymmetry": 0.71}, "C5": {"Vzz_1e21_V_per_m2": 4.04, "asymmetry": 0.74}, "C6": {"Vzz_1e21_V_per_m2": 2.38, "asymmetry": 0.7}, "C7": {"Vzz_1e21_V_per_m2": 2.62, "asymmetry": 0.69}, "H1": {"Vzz_1e21_V_per_m2": 2.91, "asymmetry": 0.09, "isotope": "2H", "quadrupole_coupling_size_MHz": 0.201, "highest_NQR_line_MHz": 0.155}, "H2": {"Vzz_1e21_V_per_m2": 1.89, "asymmetry": 0.21, "isotope": "2H", "quadrupole_coupling_size_MHz": 0.13, "highest_NQR_line_MHz": 0.105}, "H3": {"Vzz_1e21_V_per_m2": 2.29, "asymmetry": 0.13, "isotope": "2H", "quadrupole_coupling_size_MHz": 0.158, "highest_NQR_line_MHz": 0.124}, "H4": {"Vzz_1e21_V_per_m2": 3.8, "asymmetry": 0.13, "isotope": "2H", "quadrupole_coupling_size_MHz": 0.262, "highest_NQR_line_MHz": 0.205}, "H5": {"Vzz_1e21_V_per_m2": 3.49, "asymmetry": 0.15, "isotope": "2H", "quadrupole_coupling_size_MHz": 0.241, "highest_NQR_line_MHz": 0.19}, "H6": {"Vzz_1e21_V_per_m2": 2.89, "asymmetry": 0.09, "isotope": "2H", "quadrupole_coupling_size_MHz": 0.199, "highest_NQR_line_MHz": 0.154}, "H7": {"Vzz_1e21_V_per_m2": 2.63, "asymmetry": 0.08, "isotope": "2H", "quadrupole_coupling_size_MHz": 0.181, "highest_NQR_line_MHz": 0.14}, "H8": {"Vzz_1e21_V_per_m2": 2.61, "asymmetry": 0.06, "isotope": "2H", "quadrupole_coupling_size_MHz": 0.18, "highest_NQR_line_MHz": 0.138}, "H9": {"Vzz_1e21_V_per_m2": 2.62, "asymmetry": 0.06, "isotope": "2H", "quadrupole_coupling_size_MHz": 0.181, "highest_NQR_line_MHz": 0.138}, "H10": {"Vzz_1e21_V_per_m2": 2.65, "asymmetry": 0.06, "isotope": "2H", "quadrupole_coupling_size_MHz": 0.183, "highest_NQR_line_MHz": 0.14}, "O1": {"Vzz_1e21_V_per_m2": -12.8, "asymmetry": 0.27, "isotope": "17O", "quadrupole_coupling_size_MHz": 7.92, "highest_NQR_line_MHz": 2.34}, "O2": {"Vzz_1e21_V_per_m2": -15.0, "asymmetry": 0.65, "isotope": "17O", "quadrupole_coupling_size_MHz": 9.31, "highest_NQR_line_MHz": 2.61}, "O3": {"Vzz_1e21_V_per_m2": 11.8, "asymmetry": 0.1, "isotope": "17O", "quadrupole_coupling_size_MHz": 7.32, "highest_NQR_line_MHz": 2.19}, "O4": {"Vzz_1e21_V_per_m2": 12.1, "asymmetry": 0.06, "isotope": "17O", "quadrupole_coupling_size_MHz": 7.48, "highest_NQR_line_MHz": 2.24}, "O5": {"Vzz_1e21_V_per_m2": -13.4, "asymmetry": 0.26, "isotope": "17O", "quadrupole_coupling_size_MHz": 8.29, "highest_NQR_line_MHz": 2.45}, "N": {"Vzz_1e21_V_per_m2": -12.6, "asymmetry": 0.05, "Vzz_axis": "at 87° to its shortest bond (to C)", "isotope": "14N", "quadrupole_coupling_size_MHz": 6.24, "highest_NQR_line_MHz": 4.76}}}, "ground_state": {"method": "r²SCAN+rVV10", "program": "dft", "energy_above_hull_meV_per_atom": 168, "magnetic_order": "none"}, "notes_on_the_results": {"notes": ["By Löwdin's projections, N's p orbital along the axis of Vzz holds 1.69 electrons, and the two across it 1.15 each on average. These counts move charge from anions to cations, so they compare only between sites with like neighbours, and to about 0.03 electron. In our tests such counts followed large changes of a gradient, but not always those of about 10%.", "The remaining notes are on the crystal's structure and ground state.", "Its volume ends 8% smaller than in the measured structure from which it began. The calculation leaves out thermal and zero-point expansion."]}, "run_times": {"this_property": ["r²SCAN+rVV10 single point with electric field gradients (46 atoms, 112 k-points): 16 s on 16 vCPUs (AMD EPYC).", "r²SCAN+rVV10 single point (46 atoms, 112 k-points): 27 s on 16 vCPUs (AMD EPYC).", "Together these used 11 vCPU-minutes."]}}